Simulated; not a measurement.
{"film": "amorphous Ga–Zn oxide (Ga:Zn = 5:1)", "defect": "an oxygen vacancy", "method": "Plane-wave PAW DFT in VASP 6.6.1, with the potentials In_d, Ga_d_GW, Zn, O and H, at 450 eV, in a periodic amorphous cell of about 72 metal atoms, made self-consistent at the one k-point (¼, ¼, ¼). Each run begins with a rough one in PBEsol, which in a charged cell gives a BRMIX warning, as it starts from neutral atoms. Every run is a single point at a structure that r²SCAN relaxed in our DFT code, in a cell that a learned potential had quenched. A defect's structure is a minimum from a search about one site. It needn't be the lowest there, nor its charge the stable one. The cell has one defect for about 100 O, and a uniform background cancels any charge. Its O are matched to the perfect film's by the least movement, which also names any vacant site, and a distance from the defect is from the nearest of that site and its H. r²SCAN and LAK are meta-GGAs, and HSE06 is a screened hybrid. A quadrupole coupling, as NMR sees it, is C_Q = eQV_zz/h, where V_zz is the largest principal value in size of the electric field gradient at the nucleus, with the atoms at rest and no spin. η is that tensor's asymmetry, from 0 to 1, and near 1 the sign of C_Q means little. Q is 2.85783 for ²H, −25.58 for ¹⁷O, 772 for ¹¹⁵In, 107 for ⁷¹Ga and 122 for ⁶⁷Zn, in mb (Pyykkö, Mol. Phys. 116, 1328, 2018), the last good to 8%. The cores are frozen, so their polarisation is left out. The atoms described are any H, any hydroxyl's O, the nearest metal to any H on metal and, where electrons are trapped, the nearby metal or pair of metals whose spheres gain most s electrons in r²SCAN. Beside an H, those must also match the metals that hold the electrons in our DFT code. If that leaves no O or no metal, the most changed one is added, which is that within 4 Å whose 1s level the defect moves most, up or down. In, Ga and Zn count as bonded to O within 2.65, 2.35 and 2.5 Å, and to H within 2.45, 2.2 and 2.25, and H to O within 1.3.", "film's_making": "The film is modelled by 8 cubic, periodic and stoichiometric cells of 174 atoms, with no surface and no hydrogen of their own. A learned potential cooled each from a melt, at 10 K/ps from 1,900 to 700 K, at no pressure. r²SCAN relaxed the cells to zero pressure, though a cube keeps a shear stress of about 1 GPa, and aged them: it put a vacancy (neutral, and +2) or a proton at each O, or a hydride beside each metal atom, relaxed, undid that and relaxed again, and kept any form that was over 0.04 eV lower with no O–O or metal–metal bond. A wider search can still find lower ones. A sputtered or ALD film isn't made so, and its structure may differ.", "known_errors": "Against PySCF's r²SCAN with all electrons in 11 small molecules, the gradients at In, Ga and Zn were on average 10 to 12% too small with the usual potentials, and 2 to 4% with semicore ones, which free the next s and p shells. With either they were about 4% too small at O, and 3% too large at H. In four cells of amorphous InGaZnO₄, semicore potentials raised In's by 10%, Ga's by 9% and Zn's by 4%. No value here is corrected for that. In five defects' cells with the usual potentials, a cutoff of 600 eV or four k-points moved an element's in r²SCAN by under 1% on average. No larger cell was tried, and no second code has repeated a film.", "lab_check": "Against seven measured couplings of Zn, Ga and O in crystalline oxides and hydroxides, r²SCAN's median miss was 20%, which misses our bar of 15%, LAK's 20% and HSE06's 18%. r²SCAN's were 20 to 26% too small at three Ga, 43% at the one Zn, and up to 17% too large at three O. With semicore potentials, which we tried afterwards, its median miss was 18%. We found none at In or H, or in a film.", "series": "Quadrupole couplings: oxygen vacancies in amorphous Ga–Zn oxide (Ga:Zn = 5:1)", "cell": {"name": "cell 5, site 133", "atoms_with_no_defect": "Ga60 Zn12 O102", "side_Å": 12.83, "film's_density_g/cm³": 5.2}, "charge": "+2", "metals_about_the_vacant_site_in_the_perfect_film": "Ga2Zn", "atoms_within_4_Å_of_the_defect_or_described_below,_by_their_numbers_in_this_cell,_xyz_in_Å": "the vacant site: 0.00 0.00 0.00; O 97: 0.42 0.90 1.25; Ga 11: -0.75 1.81 0.06; Ga 4: 1.71 -0.44 1.11; O 132: 1.89 -1.35 -0.59; Zn 71: 0.64 -1.14 -2.12; O 86: 0.27 2.58 -1.23; O 148: -2.14 1.48 -1.25; O 160: -0.08 0.43 -3.01; O 116: 1.30 -1.90 2.08; O 111: -1.35 2.65 1.59; O 172: 2.98 1.08 -1.27; O 121: -1.81 -1.59 2.45; O 137: -0.45 -2.70 -2.29; Ga 56: 0.16 2.26 2.77; Zn 69: -0.12 -1.61 3.31; Ga 13: 2.01 2.54 -1.84; O 96: 3.37 0.20 1.69; Ga 54: -0.43 2.26 -3.05; Ga 5: -3.17 0.16 -2.17; Ga 16: 2.01 -3.30 -0.39; O 164: -3.85 -0.53 0.56; Ga 59: 3.68 -0.68 -1.20", "nuclei": [{"nucleus": "¹⁷O of atom 97", "is": "the most changed O within 4 Å", "neighbours_(and_how_many_O_each_metal_has)": "Ga at 1.86 Å (4 O), Ga at 1.91 Å (4 O), Ga at 2.06 Å (5 O)", "from_the_defect_Å": 1.6, "in_the_perfect_film": "Ga at 1.81 Å (4 O), Ga at 1.92 Å (5 O), Zn at 2.02 Å (4 O)", "moved_from_there_Å": 1.33, "in_the_perfect_film_in_r²SCAN": {"C_Q_MHz": 5.3, "η": 0.83}, "C_Q_MHz": {"r²SCAN": 6.0, "LAK": 5.57, "HSE06": 6.22}, "η": {"r²SCAN": 0.27, "LAK": 0.24, "HSE06": 0.3}}, {"nucleus": "⁶⁷Zn of atom 71", "is": "the most changed metal within 4 Å", "neighbours": "O at 1.91, 1.95, 1.99 and 2.03 Å; nearest metal Ga at 2.83 Å", "from_the_defect_Å": 2.49, "in_the_perfect_film": "O at 1.93, 1.96, 1.97 and 2.06 Å; nearest metal Ga at 3.05 Å", "moved_from_there_Å": 0.6, "in_the_perfect_film_in_r²SCAN": {"C_Q_MHz": 25.1, "η": 0.53}, "C_Q_MHz": {"r²SCAN": 17.4, "LAK": 17.8, "HSE06": 17.8}, "η": {"r²SCAN": 0.45, "LAK": 0.44, "HSE06": 0.47}}], "other_atoms_within_4_Å": {"columns": "the atom (and its neighbours), its distance from the defect in Å, C_Q in MHz in the perfect film in r²SCAN, the same here in r²SCAN, LAK and HSE06, and η here in r²SCAN", "rows": ["Ga 11 (4 O) 1.96 17.5 -24.4 -24.3 -25.2 0.98", "Ga 4 (4 O, was 5 O) 2.08 14.0 -14.3 -14.3 -14.8 0.99", "O 132 (Ga3Zn) 2.40 -2.67 -1.67 -1.57 -1.73 0.29", "O 86 (Ga3) 2.87 4.39 4.67 4.37 4.85 0.63", "O 148 (Ga3) 2.89 4.43 5.51 5.33 5.61 0.53", "O 160 (Ga2Zn) 3.05 5.09 5.47 5.19 5.65 0.63", "O 116 (Ga2Zn, was Ga2Zn2) 3.10 -3.16 4.44 4.10 4.64 0.85", "O 111 (Ga3) 3.37 5.84 5.36 4.93 5.61 0.20", "O 172 (Ga3) 3.42 4.49 4.62 4.33 4.80 0.82", "O 121 (Ga2Zn) 3.44 5.73 5.63 5.19 5.84 0.29", "O 137 (GaZn2) 3.57 4.59 5.12 4.72 5.29 0.40", "Ga 56 (5 O, was 4 O) 3.58 -19.0 8.6 8.8 9.0 0.79", "Zn 69 (4 O) 3.69 18.0 45.1 45.8 45.6 0.30", "Ga 13 (4 O) 3.73 -19.3 -19.5 -19.4 -20.4 0.87", "O 96 (Ga3) 3.78 5.72 5.93 5.60 6.10 0.44", "Ga 54 (4 O) 3.82 -30.2 -28.5 -28.9 -29.7 0.44", "Ga 5 (4 O) 3.84 -22.4 -20.6 -20.6 -21.6 0.35", "Ga 16 (4 O) 3.88 20.1 -20.8 -20.8 -21.6 0.86", "O 164 (GaZn2) 3.92 4.86 4.63 4.23 4.82 0.74", "Ga 59 (5 O) 3.93 -13.9 13.7 13.8 14.2 0.27"]}, "run_times": ["r²SCAN ground state, with core levels and field gradients, in VASP, 2 runs (173 to 174 atoms): 496 to 642 s each on 16 vCPUs (AMD EPYC, Intel Xeon).", "LAK ground state, with core levels and field gradients, in VASP (173 atoms): 825 s on 16 vCPUs (AMD EPYC).", "HSE06 ground state, with core levels and field gradients, in VASP (173 atoms): 3,102 s on 16 vCPUs (Intel Xeon)."]}